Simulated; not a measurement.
{"formula": "NaGeTcO5", "space_group": "C2/c", "property": "magnetic ground state among collinear orders", "method": {"name": "r²SCAN", "program": "dft", "known_error": "On oxides and halides that come out as metals without a U in our tests, it told rightly whether a magnet has a net moment or is an antiferromagnet in 25 of 44, and gave moments to 32 of 38 that have no magnetic order. Its competing phases and elements may have used any of our builds. Put on one zero, their energies agreed within 0.13 meV per atom in nine of ten, but about one magnetic run in fifty ended in another state."}, "notes": ["The moments are spins alone, and a site's is that within a sphere whose radius is about 0.4 of its atom's shortest bond. That holds only a third to three quarters of a 4d or 5d ion's spin.", "A label such as O1 counts that element's sites, in the structure's order.", "Without a U, r²SCAN can turn an insulating oxide or halide with moments into a metal.", "r²SCAN can give a metal moments that are too large, or that the real one lacks, and can choose the wrong order."], "caution": "Some of these results are doubtful; see the notes after them.", "values": {"magnetic_order": "antiferromagnetic", "kind_of_order_is_decided_in_this_method": true, "net_moment_μB_per_formula_unit": 0.0, "site_moments_μB": {"Tc": [1.04, -1.04], "O1": [0.06, -0.06], "O2": [0.06, -0.06], "O3": [0.08, -0.08]}, "list_of_orders": [{"order": "the ground state's order (spins opposed in none of the Tc–Tc pairs at 3.60 Å and all at 5.57 Å)", "energy_meV_per_magnetic_atom": -13.5}, {"order": "spins opposed in half of the Tc–Tc pairs at 3.60 Å and half at 5.57 Å", "energy_meV_per_magnetic_atom": -11.7}, {"order": "spins opposed in none of the Tc–Tc pairs at 3.60 Å and half at 5.57 Å", "energy_meV_per_magnetic_atom": -7.7}, {"order": "spins opposed in half of the Tc–Tc pairs at 3.60 Å and none at 5.57 Å", "energy_meV_per_magnetic_atom": -6.2}, {"order": "parallel spins", "energy_meV_per_magnetic_atom": 0}, {"order": "spins opposed in all of the Tc–Tc pairs at 3.60 Å and half at 5.57 Å (0.6 to 1.0 μB on Tc)", "energy_meV_per_magnetic_atom": 117}]}, "structure": {"cell": {"a": 6.723, "b": 8.878, "c": 7.211, "beta": 114.68}, "sites": [["Na", "4e", 0, 0.3304, 0.25], ["Ge", "4e", 0, 0.6873, 0.25], ["Tc", "4a", 0, 0, 0], ["O", "4e", 0, 0.0556, 0.25], ["O", "8f", 0.1083, 0.2038, 0.6109], ["O", "8f", 0.195, 0.4366, 0.9172]], "relaxed_in": "r²SCAN", "starting_structure": "a calculated one from the Alexandria database"}, "ground_state": {"method": "r²SCAN", "program": "dft", "energy_above_hull_meV_per_atom": 44}, "notes_on_the_results": {"notes": ["By their coarse meshes of k-points, the list's energies can be several meV off.", "Spins are parallel out to 3.61 Å, and opposed in all of the Tc–Tc pairs at 5.57 Å and in all at 5.82 Å. The spins form alternating (010) layers, 4.4 Å apart. The pairs that O bridges at over 140° are Tc–O–Tc at 3.61 Å (149°), all parallel.", "This is the lowest state found from 12 collinear starts. The list's distances and energies, per Tc, are from rougher runs with fewer k-points, on the structure relaxed from parallel spins. With the two compared states relaxed and with the full k-points, this state lies 11.5 meV per Tc below parallel spins. The list leaves out further states, from −2.6 up."]}}